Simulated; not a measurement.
{"formula": "Ca3Y3Sn4", "space_group": "Amm2", "property": "optical response and colour of a metal", "method": {"name": "r²SCAN", "program": "dft", "known_error": "In our tests on 21 metals, its reflectance near 633 nm missed the measured one by 4 percentage points in the median, but by 19 to 28 in copper, TiN and AuAl₂, and in an earlier test by 38 in VN."}, "notes": ["The spectrum is that of independent particles, without local fields or spin–orbit coupling. The free electrons' damping isn't calculated, but taken as 0.1 eV. The transitions between bands are smeared by 0.1 eV, and their lifetimes, which would smooth peaks and dips, are left out.", "A reflectance is a flat surface's at normal incidence, and the colour is that of its mirror reflection in daylight. They and ε are means over polarisations. The film is free-standing and has that mean ε, and the sunlight is AM1.5G. The sphere is far smaller than the wavelength, and a value for a range is a mean over photon energy.", "The lowest plasmon is taken as the first energy at which ε₁ rises through zero with an ε₂ under 2, or under 5 if that zero is sharp. The strongest peak of energy loss can lie far higher. Over 8 eV ε₁ often grazes zero, so the plasmon can be many eV wide, and another zero could have counted. Its energy hasn't been tested against measurement."], "structure": {"cell": {"a": 4.528, "b": 11.351, "c": 11.506}, "sites": [["Ca", "2a", 0, 0, 0], ["Ca", "4e", 0.5, 0.2483, 0.0754], ["Y", "2a", 0, 0, 0.6539], ["Y", "4d", 0, 0.1732, 0.3274], ["Sn", "2b", 0.5, 0, 0.2075], ["Sn", "2b", 0.5, 0, 0.456], ["Sn", "4e", 0.5, 0.1276, 0.8217]], "relaxed_in": "r²SCAN", "starting_structure": "a guess, made by putting other elements into a known structure and scaling its cell"}, "values": {"unscreened_plasma_energy_of_free_electrons_eV": 1.58, "least_unscreened_plasma_energy_over_polarisations_eV": 1.52, "polarisation_of_plasmon_and_onset": "none, as they are those of the mean ε", "lowest_plasmon_eV": 12.86, "interband_onset_eV": null, "reflectance_percent": {"450 nm": 45, "550 nm": 49, "633 nm": 46, "650 nm": 46}, "permittivity_at_633_nm": {"ε1": 6.5, "ε2": 17}, "interband_ε2": {"0.5 eV": 26, "0.75 eV": 23, "1 eV": 18, "1.25 eV": 15, "1.5 eV": 20, "2 eV": 17, "3 eV": 12, "5 eV": 7.6}, "colour_CIELAB": {"L*": 75, "a*": -3, "b*": 3, "C*": 4}, "sunlight_absorbed_by_an_opaque_piece_percent": 53, "daylight_through_a_10_nm_film_percent": 27, "width_of_hyperbolic_range_eV": 0.0, "absorption_of_a_small_sphere_in_water_um2_per_um3": {"400 to 700 nm": 17, "700 to 1350 nm": 5.5}, "mean_interband_ε2_from_800_to_2500_nm": 20}, "ground_state": {"method": "r²SCAN", "program": "dft", "energy_above_hull_meV_per_atom": 92, "magnetic_order": "none"}, "notes_on_the_results": {"notes": ["The free electrons' plasma energy is 1.58 eV (1.5 along a, 1.5 along b and 1.7 along c). The mean ε₁ first rises through zero at 0.36 eV, but with an ε₂ of 35 that is too damped to count as a plasmon. The lowest zero that is sharp, or has little loss, is the plasmon at 12.86 eV.", "The mean ε₂ of the transitions between bands is already over 1 at 0.3 eV, the lowest energy that is looked at, so no onset is given. A clear window, in which it stays under 1 just above the plasmon, is looked for only where the plasmon lies under 5 eV.", "At 633 nm, depending on the polarisation, it reflects 43% along a, 48% along b and 49% along c, a contrast of 6 points.", "The absorption of a small sphere of it in water has no strong, clear peak between 0.5 and 5 eV, but rises to 65 μm² per μm³ by 5 eV. The sphere's plasmon needs ε₁ near −3.5 and a small ε₂.", "From 3.50 eV to 4.77 eV, ε₁ is negative for one polarisation and positive for another, and that is the widest of several such stretches. But to count as hyperbolic it has to be larger in size than ε₂ in both, and no such range is 0.05 eV wide. Within that stretch it comes nearest at 3.96 eV, where ε is −0.08 + 9.3i along a, −0.83 + 8.2i along b and 0.76 + 7.9i along c."]}, "run_times": {"this_property": ["r²SCAN single point with independent-particle optics (10 atoms, 192 k-points, 96-point k-mesh for the optics, 170 bands, k·p interpolation between the k-points): 2.1 min on 4 vCPUs (AMD EPYC)."]}}